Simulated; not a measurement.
{"formula": "Ti4CN", "space_group": "P2/m", "property": "optical response and colour of a metal", "method": {"name": "r²SCAN", "program": "dft", "known_error": "In our tests on 21 metals, its reflectance near 633 nm missed the measured one by 4 percentage points in the median, but by 19 to 28 in copper, TiN and AuAl₂, and in an earlier test by 38 in VN."}, "notes": ["The spectrum is that of independent particles, without local fields or spin–orbit coupling. The free electrons' damping isn't calculated, but taken as 0.1 eV. The transitions between bands are smeared by 0.1 eV, and their lifetimes, which would smooth peaks and dips, are left out.", "A reflectance is a flat surface's at normal incidence, and the colour is that of its mirror reflection in daylight. They and ε are means over polarisations. The film is free-standing and has that mean ε, and the sunlight is AM1.5G. The sphere is far smaller than the wavelength, and a value for a range is a mean over photon energy. The dip is the lowest clear local minimum from 390 to 750 nm, and its place is only rough.", "These are the figures of the magnetic order that is given, and can change much with that order. The plasma energy and colour can be far off if the moments are false.", "The lowest plasmon is taken as the first energy at which ε₁ rises through zero with an ε₂ under 2, or under 5 if that zero is sharp. The strongest peak of energy loss can lie far higher. Over 8 eV ε₁ often grazes zero, so the plasmon can be many eV wide, and another zero could have counted. Its energy hasn't been tested against measurement."], "caution": "The crystal's structure or ground state is in some doubt; see the notes after the results.", "structure": {"cell": {"a": 4.839, "b": 3.024, "c": 5.241, "beta": 90.22}, "sites": [["Ti", "2m", 0.2389, 0, 0.3363], ["Ti", "2n", 0.2425, 0.5, 0.8317], ["C", "1a", 0, 0, 0], ["N", "1f", 0, 0.5, 0.5]], "relaxed_in": "r²SCAN", "starting_structure": "a calculated one from the Alexandria database"}, "values": {"unscreened_plasma_energy_of_free_electrons_eV": 3.46, "least_unscreened_plasma_energy_over_polarisations_eV": 3.14, "polarisation_of_plasmon_and_onset": "in the direction in which the crystal conducts best", "lowest_plasmon_eV": 16.21, "interband_onset_eV": null, "reflectance_percent": {"450 nm": 41, "550 nm": 45, "633 nm": 47, "650 nm": 47}, "permittivity_at_633_nm": {"ε1": 4.2, "ε2": 17}, "dip_in_reflectance": {"wavelength_nm": 400, "reflectance_percent": 40}, "interband_ε2": {"0.5 eV": 24, "0.75 eV": 21, "1 eV": 26, "1.25 eV": 20, "1.5 eV": 20, "2 eV": 17, "3 eV": 12, "5 eV": 8.7}, "colour_CIELAB": {"L*": 73, "a*": 1, "b*": 5, "C*": 5}, "sunlight_absorbed_by_an_opaque_piece_percent": 51, "daylight_through_a_10_nm_film_percent": 30, "width_of_hyperbolic_range_eV": 0.0, "absorption_of_a_small_sphere_in_water_um2_per_um3": {"400 to 700 nm": 15, "700 to 1350 nm": 6.0}, "mean_interband_ε2_from_800_to_2500_nm": 22}, "ground_state": {"method": "r²SCAN", "program": "dft", "energy_above_hull_meV_per_atom": 42, "magnetic_order": "ferromagnetic", "kind_of_order_is_decided_in_this_method": false}, "notes_on_the_results": {"notes": ["The free electrons' plasma energy is 3.46 eV (3.7 along c, 3.6 along b and 3.1 along a). The plasmon is given for light polarised in the direction in which the crystal conducts best. That polarisation's ε₁ first rises through zero at 0.71 eV, but with an ε₂ of 22 that is too damped to count as a plasmon. The lowest zero that is sharp, or has little loss, is the plasmon at 16.21 eV.", "For light polarised in the direction in which the crystal conducts best, the ε₂ of the transitions between bands is already over 1 at 0.3 eV, the lowest energy that is looked at, so no onset is given. A clear window, in which it stays under 1 just above the plasmon, is looked for only where the plasmon lies under 5 eV.", "At 633 nm, depending on the polarisation, the reflectance runs from 45 to 49%, a contrast of 4 points.", "The absorption of a small sphere of it in water has no strong, clear peak between 0.5 and 5 eV, but rises to 60 μm² per μm³ by 5 eV. The sphere's plasmon needs ε₁ near −3.5 and a small ε₂.", "From 3.76 eV to 4.51 eV, ε₁ is negative for one polarisation and positive for another, and that is the widest of several such stretches. But to count as hyperbolic it has to be larger in size than ε₂ in both, and no such range is 0.05 eV wide. Within that stretch it comes nearest at 4.29 eV, where ε is −1.2 + 14i at 44° from c and 1.0 + 12i along b.", "The remaining notes are on the crystal's structure and ground state.", "Another structure of this formula, one from Alexandria in space group P2_1/c, lies 42 meV per atom below the crystal.", "The magnetic order is undecided, since the lowest states are too close to rank with confidence. DFT often gives a metal weak moments that the real one lacks, so this one's may not be real."]}, "run_times": {"this_property": ["r²SCAN single point with independent-particle optics (6 atoms, 1,120 k-points, 45 empty bands, spin-polarised): 9.9 min on 16 vCPUs (AMD EPYC)."]}}